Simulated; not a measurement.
{"formula": "Ca2YZrAs4", "space_group": "P2/m", "property": "optical response and colour of a metal", "method": {"name": "r²SCAN", "program": "dft", "known_error": "In our tests on 21 metals, its reflectance near 633 nm missed the measured one by 4 percentage points in the median, but by 19 to 28 in copper, TiN and AuAl₂, and in an earlier test by 38 in VN."}, "notes": ["The spectrum is that of independent particles, without local fields or spin–orbit coupling. The free electrons' damping isn't calculated, but taken as 0.1 eV. The transitions between bands are smeared by 0.1 eV, and their lifetimes, which would smooth peaks and dips, are left out.", "A reflectance is a flat surface's at normal incidence, and the colour is that of its mirror reflection in daylight. They and ε are means over polarisations. The film is free-standing and has that mean ε, and the sunlight is AM1.5G. The sphere is far smaller than the wavelength, and a value for a range is a mean over photon energy. The dip is the lowest clear local minimum from 390 to 750 nm, and its place is only rough.", "The lowest plasmon is taken as the first energy at which ε₁ rises through zero with an ε₂ under 2, or under 5 if that zero is sharp. The strongest peak of energy loss can lie far higher. Over 8 eV ε₁ often grazes zero, so the plasmon can be many eV wide, and another zero could have counted. Its energy hasn't been tested against measurement."], "values": {"unscreened_plasma_energy_of_free_electrons_eV": 2.87, "least_unscreened_plasma_energy_over_polarisations_eV": 2.31, "polarisation_of_plasmon_and_onset": "in the direction in which the crystal conducts best", "lowest_plasmon_eV": 16.1, "interband_onset_eV": null, "reflectance_percent": {"450 nm": 27, "550 nm": 38, "633 nm": 37, "650 nm": 37}, "permittivity_at_633_nm": {"ε1": 3.8, "ε2": 10}, "dip_in_reflectance": {"wavelength_nm": 400, "reflectance_percent": 23}, "interband_ε2": {"0.5 eV": 13, "0.75 eV": 18, "1 eV": 10, "1.25 eV": 13, "1.5 eV": 12, "2 eV": 10, "3 eV": 4.6, "5 eV": 9.6}, "colour_CIELAB": {"L*": 67, "a*": -4, "b*": 13, "C*": 14}, "sunlight_absorbed_by_an_opaque_piece_percent": 61, "daylight_through_a_10_nm_film_percent": 44, "width_of_hyperbolic_range_eV": 0.0, "absorption_of_a_small_sphere_in_water_um2_per_um3": {"400 to 700 nm": 20, "700 to 1350 nm": 8.4}, "mean_interband_ε2_from_800_to_2500_nm": 14}, "structure": {"cell": {"a": 7.049, "b": 4.047, "c": 7.221, "beta": 108.73}, "sites": [["Ca", "1a", 0, 0, 0], ["Ca", "1e", 0.5, 0.5, 0], ["Y", "1f", 0, 0.5, 0.5], ["Zr", "1g", 0.5, 0, 0.5], ["As", "2m", 0.256, 0, 0.7332], ["As", "2n", 0.2679, 0.5, 0.2723]], "relaxed_in": "r²SCAN", "starting_structure": "a calculated one from the Alexandria database"}, "ground_state": {"method": "r²SCAN", "program": "dft", "energy_above_hull_meV_per_atom": 58, "magnetic_order": "none"}, "notes_on_the_results": {"notes": ["The free electrons' plasma energy is 2.87 eV (3.1 along b, 3.1 along a and 2.3 perpendicular to the ab plane). The plasmon is given for light polarised in the direction in which the crystal conducts best. That polarisation's ε₁ first rises through zero at 0.95 eV, but with an ε₂ of 13 that is too damped to count as a plasmon. The lowest zero that is sharp, or has little loss, is the plasmon at 16.10 eV.", "Up to 8 eV, the mean ε₂ of the transitions between bands has local peaks of 20 at 0.7 eV, 13 at 1.3 eV and 9.8 at 5.1 eV. For light polarised in the direction in which the crystal conducts best, the ε₂ of the transitions between bands is already over 1 at 0.3 eV, the lowest energy that is looked at, so no onset is given. A clear window, in which it stays under 1 just above the plasmon, is looked for only where the plasmon lies under 5 eV.", "At 633 nm, depending on the polarisation, the reflectance runs from 32 to 40%, a contrast of 9 points by the unrounded values.", "Between 0.5 and 5 eV, a small sphere of it in water absorbs with its most prominent peak at 2.61 eV, where its cross-section for each volume is 26 μm² per μm³ and ε is 0.41 + 6.3i for the polarisation that absorbs most. By 5 eV that cross-section has risen further, to 39. The sphere's plasmon needs ε₁ near −3.5 and a small ε₂.", "From 5.36 eV to 5.89 eV, ε₁ is negative for one polarisation and positive for another, and that is the widest of several such stretches. But to count as hyperbolic it has to be larger in size than ε₂ in both, and no such range is 0.05 eV wide. Within that stretch it comes nearest at 5.48 eV, where ε is −0.85 + 8.6i along b and 1.4 + 8.7i nearly perpendicular to the ab plane."]}, "run_times": {"this_property": ["r²SCAN single point with independent-particle optics (8 atoms, 324 k-points, 127 bands, k·p interpolation between the k-points): 2.5 min on 4 vCPUs (AMD EPYC)."]}}